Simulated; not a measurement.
{"formula": "Cu2TiIn", "space_group": "Fm-3m", "property": "Raman spectrum", "method": {"name": "harmonic modes at Γ, from force constants by perturbation theory in r²SCAN", "program": "The DFT code, with our own scripts for the modes and their symmetries", "known_error": "In our tests on 8 metals, half of 23 measured Raman lines were met within 2.1%, but three were 13 to 15% off."}, "notes": ["The lines' areas aren't calculated.", "The k-points can move a metal's low modes far: in our tests a denser mesh raised one by half in one metal, and made a large imaginary one real in another."], "caution": "Some of these results are doubtful; see the notes after them.", "structure": {"cell": {"a": 6.198}, "sites": [["Cu", "8c", 0.25, 0.25, 0.25], ["Ti", "4a", 0, 0, 0], ["In", "4b", 0.5, 0.5, 0.5]], "relaxed_in": "r²SCAN", "starting_structure": "a measured one from the Crystallography Open Database"}, "values": {"lines_allowed_by_symmetry": 1, "strongest_line_cm-1": 138, "strongest_line_percent_of_area": null, "strongest_line_efficiency_1e-9_per_cm_per_sr": null, "total_efficiency_1e-9_per_cm_per_sr": null, "lines": [{"frequency_cm-1": 138, "symmetry": "T2g", "kinetic_energy_and_motion": "Cu 100%"}], "optical_modes_by_where_symmetry_allows_them": {"Raman": "T2g", "infrared": "2T1u"}}, "ground_state": {"method": "r²SCAN", "program": "dft", "energy_above_hull_meV_per_atom": 3, "magnetic_order": "none"}, "notes_on_the_results": {"notes": ["In r²SCAN the crystal has no gap, so any laser would be in resonance.", "A separate calculation of its harmonic spectrum, by frozen waves, found no imaginary mode at its own wavevectors."]}, "run_times": {"this_property": ["r²SCAN DFPT Γ-point phonons with their ground state (4 atoms, 15×15×15 k-mesh): 1.9 min on 16 vCPUs (AMD EPYC)."]}}